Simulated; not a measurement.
{"formula": "Al2O3", "space_group": "C2/m", "property": "quasiparticle band gap", "method": {"name": "G₀W₀ from r²SCAN, without phonons or spin–orbit coupling", "program": "dft", "known_error": "In our tests on 11 crystals to which it gave over 7 eV, G₀W₀ from r²SCAN missed the measured band gap by 0.45 eV on average and by up to 0.9, and was too wide in all five oxides and too narrow in three of four fluorides."}, "notes": ["Whether the gap is direct is left open, since the calculated cell is nearly 3 copies of a smaller one, whose bands it folds together.", "Excitons absorb light below this gap: by some tens of meV in a covalent semiconductor, by up to several tenths of an eV in an oxide, and by 1 to 4 eV where molecular ions or separate groups, such as NO₂⁻ or VO₄³⁻, hold them.", "The DFT code gives the quasiparticle levels, and our own scripts extrapolate them in plane waves and k-points and interpolate them onto a denser mesh of k-points.", "The remaining notes are on the crystal's structure and ground state.", "A crystal with this formula and space group has been made, but this one began from another, predicted structure, and needn't have the same arrangement of atoms."], "structure": {"cell": {"a": 9.663, "b": 5.623, "c": 13.546, "beta": 90.57}, "sites": [["Al", "4e", 0.25, 0.25, 0], ["Al", "4i", 0.0027, 0, 0.1224], ["Al", "4i", 0.1664, 0, 0.6609], ["Al", "4i", 0.3246, 0, 0.2072], ["Al", "4i", 0.3329, 0, 0.4528], ["Al", "4i", 0.348, 0, 0.8396], ["Al", "8j", 0.0791, 0.2445, 0.34], ["O", "4i", 0.0037, 0, 0.7418], ["O", "4i", 0.1638, 0, 0.4063], ["O", "4i", 0.177, 0, 0.9165], ["O", "4i", 0.3211, 0, 0.0791], ["O", "4i", 0.3361, 0, 0.5874], ["O", "4i", 0.4945, 0, 0.7475], ["O", "8j", 0.0846, 0.2477, 0.5938], ["O", "8j", 0.0953, 0.2509, 0.0862], ["O", "8j", 0.2394, 0.2711, 0.2544]], "relaxed_in": "r²SCAN", "starting_structure": "a calculated one from the Alexandria database"}, "values": {"band_gap_eV": 7.47, "gap_type": null, "least_direct_gap_eV": null, "numerical_error_eV": 0.09, "quasiparticle_weight_at_valence_top": 0.81, "quasiparticle_weight_at_conduction_bottom": 0.86, "gap_between_the_same_states_in_r²SCAN_eV": 4.89, "gap_between_the_same_states_with_bare_exchange_eV": 15.1}, "measured": ["Measured on Al2O3 (phase not stated): band gap 8.7 eV (approximate value).", "Measured on Al2O3 (phase not stated): band gap 8.7 eV.", "Measured on Al2O3 (phase not stated): band gap 9.0 eV (bulk)."], "ground_state": {"method": "r²SCAN", "program": "dft", "energy_above_hull_meV_per_atom": 53, "band_gap_eV": 4.89, "magnetic_order": "none"}, "notes_on_the_results": {"notes": ["On 16 k-points, with the screening and the empty bands cut off at 100 eV, G₀W₀'s gap is an unconverged 6.98 eV. Extrapolating the mesh, from 9 and 16 points, changes that by −0.01 eV. Extrapolating the basis, by runs with harder PAW files and cutoffs of up to 260 eV on a coarser mesh, and by a remainder that is fitted to higher cutoffs in small cells, changes it by +0.50 eV. An edge lies between the mesh's points, where the correction is interpolated. The numerical error is about ±0.09 eV, mostly from the basis.", "The remaining notes are on the crystal's structure and ground state.", "The crystal lies 53 meV per atom above another structure of this formula, a measured one (COD 2300448) in space group R-3c."]}, "run_times": {"this_property": ["G₀W₀@r²SCAN quasiparticle energies with their ground state, 3 runs (40 atoms): from 15 s (9 k-points, 932 bands, 100 eV screening cutoff) to 38 s (3 k-points, 1,931 bands, 165 eV screening cutoff) on 16 vCPUs (Intel Xeon), summing to 85 s.", "G₀W₀@r²SCAN quasiparticle energies with their ground state, 2 runs (40 atoms, 3 k-points): 21 s (932 bands, 100 eV screening cutoff) and 90 s (1,059 bands, 105 eV screening cutoff) on 4 vCPUs (Intel Xeon).", "G₀W₀@r²SCAN quasiparticle energies with their ground state (40 atoms, 3 k-points, 3,663 bands, 260 eV screening cutoff): 42 s on 60 vCPUs (Intel Xeon).", "r²SCAN single point with band energies (40 atoms, 32 k-points, bands at 5 k-points): 6 s on 16 vCPUs (Intel Xeon).", "Together these used 74 vCPU-minutes."]}}